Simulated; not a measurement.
{"formula": "SrSiO3", "space_group": "C2/c", "property": "point defect", "of": {"defect": "interstitial Sr"}, "method": {"name": "HSE06 supercell at one k-point, with the atoms held where r²SCAN left them after a search in PBEsol, and corrected for its size", "program": "VASP 6.6.1, with our DFT code for the band gap and the permittivities, and pydefect 0.10.1 for the correction", "known_error": "This sort of defect wasn't checked systematically, but donors' levels deeper than 0.1 eV were 0.3 eV from measured ones on average, and anion vacancies' 0.5 eV."}, "notes": ["Charges from +2 to 0 were calculated, in a supercell of 90 atoms whose images lie 10.9 Å apart. There, at one mean-value k-point, away from Γ, VASP relaxed six defect structures with PBEsol, and then, with r²SCAN, the best at each charge that the defect held. A relaxation stops, often at its first step in the second functional, once it is predicted to gain under 4 meV more in the first or 8 meV in the second, and that gain is counted. One that runs out of steps may have up to 50 meV left. The size correction (after Kumagai and Oba) uses a static permittivity of 6.4 to 7.6 by axis.", "Only its likeliest places were calculated, so a lower one may have been missed. Only the nearest neighbours are listed, so longer bonds may be left out.", "The remaining notes are on the crystal's structure and ground state.", "The gap in r²SCAN is typically 20 to 30% too narrow, by our tests."], "caution": "Some of these results are doubtful; see the notes after them.", "structure": {"cell": {"a": 12.346, "b": 7.152, "c": 10.892, "beta": 111.61}, "sites": [["Sr", "4c", 0.25, 0.25, 0], ["Sr", "8f", 0.0869, 0.2404, 0.4991], ["Si", "4e", 0, 0.8316, 0.25], ["Si", "8f", 0.1239, 0.4579, 0.2463], ["O", "4e", 0, 0.3686, 0.25], ["O", "8f", 0.0472, 0.0654, 0.8892], ["O", "8f", 0.1067, 0.3105, 0.7482], ["O", "8f", 0.127, 0.4079, 0.105], ["O", "8f", 0.2224, 0.4059, 0.3846]], "relaxed_in": "r²SCAN", "starting_structure": "a measured one from the Crystallography Open Database"}, "values": {"host_band_gap_eV": 6.42, "stable_charges": [2, 1, 0], "further_charges_may_be_stable": true, "transition_levels": [{"charges": "+2/+1", "above_valence_band_eV": 5.67, "below_conduction_band_eV": 0.75}, {"charges": "+1/0", "above_valence_band_eV": null, "below_conduction_band_eV": null}]}, "ground_state": {"method": "r²SCAN", "program": "our DFT code", "energy_above_hull_meV_per_atom": 0, "magnetic_order": "none"}, "notes_on_the_results": {"notes": ["VASP then ran HSE06 on two of the defect's structures and on the perfect cell, with the atoms held. Those are the states that were stable in r²SCAN or might become so, and the hybrid hasn't tested any other charge. The valence-band top is the perfect cell's highest level, moved by r²SCAN's step from its k-point to the true top, and the gap of 6.4 eV is HSE06's by our DFT code.", "As the Fermi level rises through the gap, the defect's charge goes from +2 to +1, then 0. (+2/+1) lies 5.67 eV above the valence-band top and 0.75 eV below the conduction-band bottom. (+1/0) isn't settled: at a charge of 0, a further electron may well be held like the one before it, but this method can't show by how much. It isn't known whether the defect can turn negative.", "Counting from the valence-band top, the study from r²SCAN's energies, in the same gap, has (+2/+1) at 4.79 eV; (+1/0) not settled. That study's energy at a charge of +1 isn't plain r²SCAN's, whose self-interaction tends to spread a carrier. The trapped electron's energy is taken from its orbital, as calculated in the same structure without that carrier. Not all of that study's levels are settled.", "At a charge of +2, it has 9 O at 2.55 to 2.92 Å and 3 Si at 2.83 Å. At a charge of +1, with one unpaired electron and 48% of the atoms' spin on one Si, it has 7 O at 2.43 to 2.84 Å and 2 Si at 2.90 to 2.95 Å, and one Si atom has moved 1.1 Å off its site.", "With self-interaction taken out, the study in r²SCAN traps an electron 1.63 eV from the conduction-band bottom, at a charge of +1. Methods can differ by half an eV or more on such a carrier, even on one structure.", "HSE06 often makes so wide a gap too narrow, by a few tenths of an eV or, in the widest, by over 2 eV, so levels may lie further from one edge or both than is given, and one just inside the true gap may be missed."]}, "run_times": {"this_property": ["Our DFT code, r²SCAN single point (30 atoms, 24 k-points): 13 s on 4 vCPUs (AMD EPYC).", "Our DFT code, HSE06 single point with band energies (30 atoms, 15 k-points, bands at 1 k-point): 87 s on 16 vCPUs (AMD EPYC).", "Our DFT code, r²SCAN single point with band energies (30 atoms, 48 k-points, bands at 4 k-points): 8 s on 16 vCPUs (AMD EPYC).", "Our DFT code, r²SCAN DFPT Γ-point phonons, permittivity and Born charges with their ground state (30 atoms, 24 k-points, further k-points of its own for the field's response): 66 s on 16 vCPUs (AMD EPYC).", "pydefect, finite-size charge corrections, 11 runs: 2 to 6 s each on 4 vCPUs, summing to 31 s.", "Its runs, timed or not, include those on the perfect crystal, and the semilocal search for the defect's structures."]}}